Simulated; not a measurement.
{"formula": "Mg2TaVO6", "space_group": "R3", "property": "band gap and magnetic moments under pressure", "method": {"name": "r²SCAN+U (U = 1 eV on V), from cells of slightly less and more volume with the shape and atoms relaxed, at 0 K", "program": "dft", "known_error": "In our tests of r²SCAN on nine mostly stiff crystals without moments, the gap's dE/d ln V was on average 1.0 eV from the measured one and its dE/dP 7 meV per GPa, though a soft crystal's error per GPa can be many times that, and those tests say nothing of a magnet's slopes."}, "notes": ["The slopes leave out spin–orbit coupling, which can change them.", "The remaining notes are on the crystal's structure and ground state.", "In our tests on oxides, the gap in r²SCAN with a U missed measured ones by 0.5 eV on average, and was about as often too wide as too narrow.", "r²SCAN+U can choose the wrong magnetic order, or give one to a crystal that really has none."], "caution": "Some of these results are doubtful; see the notes after them.", "structure": {"cell": {"a": 5.14, "c": 13.871}, "sites": [["Mg", "3a", 0, 0, 0], ["Mg", "3a", 0, 0, 0.4962], ["Ta", "3a", 0, 0, 0.207], ["V", "3a", 0, 0, 0.7078], ["O", "9b", 0.0398, 0.3482, 0.2744], ["O", "9b", 0.0426, 0.6855, 0.776]], "relaxed_in": "r²SCAN+U (U = 1 eV on V)", "starting_structure": "a calculated one from the Alexandria database"}, "values": {"gap_slope_with_pressure_meV_per_GPa": -5.5, "gap_slope_with_log_volume_eV": 1.03, "least_direct_gap_slope_with_log_volume_eV": 0.91, "log_moment_slope_with_log_volume": 0.14, "hydrostatic_bulk_modulus_GPa": 189}, "ground_state": {"method": "r²SCAN+U", "program": "dft", "energy_above_hull_meV_per_atom": 32, "band_gap_eV": 1.59, "band_gap_with_spin_orbit_eV": 1.57, "magnetic_order": "antiferromagnetic"}, "notes_on_the_results": {"notes": ["With 2% less and more volume (steps of 0.02 in ln V), and the shape and atoms relaxed, in the same magnetic order, the pressure changes by +3.94 and −3.62 GPa, which is a bulk modulus of 189 GPa. Each 1% of volume changes a by 0.31% and c by 0.37%.", "The r²SCAN+U gap changes by −21 meV when squeezed and by +20 meV when stretched, so dE/d ln V is 1.03 eV and dE/dP is −5.5 meV per GPa.", "The least direct gap changes by −19 meV when squeezed and by +18 meV when stretched, so its dE/d ln V is 0.91 eV and its dE/dP is −4.8 meV per GPa.", "The integral of the spin density's size, which is 0.21 μB per atom, changes by −0.27% when squeezed and by +0.27% when stretched, so d ln m/d ln V is 0.14.", "A slope of under 1 eV in the volume is within the method's error, so even its sign is unsure."]}, "run_times": {"this_property": ["r²SCAN+U relaxation in a fixed cell, 9 runs (20 atoms, 192 k-points, spin-polarised): from 92 s (4 steps) to 3.0 min (7 steps) on 16 vCPUs (AMD EPYC), summing to 20 min.", "r²SCAN+U single point with band energies, 3 runs (20 atoms, 192 k-points, bands at 88 k-points, spin-polarised): 50 to 69 s each on 16 vCPUs (AMD EPYC), summing to 2.9 min.", "Together these used 6.1 vCPU-hours."]}}